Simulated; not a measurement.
{"formula": "C14H18Br2I2N2", "space_group": "P-1", "property": "band gap under pressure", "method": {"name": "r²SCAN+rVV10, from cells of slightly less and more volume with the shape and atoms relaxed, at 0 K", "program": "dft", "known_error": "In our tests of r²SCAN on nine mostly stiff crystals without moments, the gap's dE/d ln V was on average 1.0 eV from the measured one and its dE/dP 7 meV per GPa, though a soft crystal's error per GPa can be many times that."}, "notes": ["Its molecules, chains or layers are only weakly bound to one another, so the modulus, and any slope per GPa, is rough.", "The slopes leave out spin–orbit coupling, which can change them.", "The remaining notes are on the crystal's structure and ground state.", "In a crystal of molecules, the gap in r²SCAN+rVV10 was typically 35 to 45% narrower than by G₀W₀ in our tests.", "With spin–orbit coupling a gap in r²SCAN+rVV10 is usually too narrow, so it needn't be nearer the real one than the gap without."], "caution": "Some of these results are doubtful; see the notes after them.", "values": {"gap_slope_with_pressure_meV_per_GPa": -8.4, "gap_slope_with_log_volume_eV": 0.07, "least_direct_gap_slope_with_log_volume_eV": 0.12, "hydrostatic_bulk_modulus_GPa": 8.7}, "structure": {"cell": {"a": 7.444, "b": 8.185, "c": 8.649, "alpha": 99.4, "beta": 102.04, "gamma": 114.75}, "sites": [["C", "2i", 0.1278, 0.7127, 0.1642], ["C", "2i", 0.1781, 0.3334, 0.3461], ["C", "2i", 0.1703, 0.8715, 0.3028], ["C", "2i", 0.1978, 0.1717, 0.3896], ["C", "2i", 0.238, 0.8732, 0.4657], ["C", "2i", 0.2692, 0.1784, 0.5535], ["C", "2i", 0.2869, 0.0272, 0.5924], ["H", "2i", 0.035, 0.3576, 0.9122], ["H", "2i", 0.017, 0.2944, 0.2809], ["H", "2i", 0.162, 0.6105, 0.212], ["H", "2i", 0.2227, 0.7622, 0.0842], ["H", "2i", 0.2325, 0.4462, 0.4583], ["H", "2i", 0.2708, 0.3837, 0.265], ["H", "2i", 0.2546, 0.7543, 0.4914], ["H", "2i", 0.3079, 0.3025, 0.6482], ["H", "2i", 0.3399, 0.03, 0.7202], ["N", "2i", 0.1473, 0.0184, 0.2686], ["I", "1a", 0, 0, 0], ["I", "1e", 0.5, 0.5, 0], ["Br", "2i", 0.3702, 0.6833, 0.8054]], "relaxed_in": "r²SCAN+rVV10", "starting_structure": "a measured one from the Crystallography Open Database"}, "ground_state": {"method": "r²SCAN+rVV10", "program": "dft", "energy_above_hull_meV_per_atom": 171, "band_gap_eV": 2.71, "band_gap_with_spin_orbit_eV": 2.55, "magnetic_order": "none"}, "notes_on_the_results": {"notes": ["With 2% less and more volume (steps of 0.02 in ln V), and the shape and atoms relaxed, the pressure changes by +0.19 and −0.16 GPa, which is a bulk modulus of 8.7 GPa. Each 1% of volume changes a by 0.52%, b by 0.23% and c by −0.20%, and the angles too.", "The r²SCAN+rVV10 gap changes by −2 meV when squeezed and by +1 meV when stretched, so dE/d ln V is 0.07 eV and dE/dP is −8.4 meV per GPa.", "The least direct gap changes by −3 meV when squeezed and by +1 meV when stretched, so its dE/d ln V is 0.12 eV and its dE/dP is −13.8 meV per GPa. The two sides differ, so that slope is rough.", "A slope of under 1 eV in the volume is within the method's error, so even its sign is unsure."]}, "run_times": {"this_property": ["r²SCAN+rVV10 relaxation in a fixed cell, 11 runs (38 atoms, 100 k-points): from 30 s (1 step) to 1.9 min (8 steps) on 16 vCPUs (Intel Xeon), summing to 12 min.", "r²SCAN+rVV10 single point with band energies, 3 runs (38 atoms, 3×3×3 k-mesh, bands at 55 k-points): 12 to 20 s each on 16 vCPUs (Intel Xeon), summing to 45 s.", "Together these used 3.5 vCPU-hours."]}}